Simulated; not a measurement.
{"subject": "A step of wet etching: the Si–C bond of Si(OH)₃–CF₃, attacked in water by HF₂⁻, with 3 further water molecules", "context": "The cluster is a free molecule that stands for one site of a low-k film, as made or after a plasma, with no lattice to hold it. The etchant is met in buffered and dilute HF. Clusters and etchants are crossed systematically, so this needn't be a workable etch, and one step's rate isn't a film's etch rate.", "cluster_smiles": "O[Si:1](O)(O)[C:2](F)(F)F", "etchant_smiles": "[F-:3].F", "numbered_atoms": "1 is the centre, 2 leaves it, and 3 or an atom like it attacks. Protons on N, O, S and halogens are free to move, so the names are of the starting forms.", "total_charge": -1, "method": {"search": "A learned potential (OrbMol-v2), with a correction for the solvent that we fitted to DFT, searched at random for the complexes, intermediates and saddles, with protons passing directly or by way of the other molecules. It kept only paths on which the named etchant breaks the named bond, though a water may bind the centre too, and which leave the cluster's other bonds whole. So an attack by another of the molecules, on another bond or on a capping group may be faster. Most of that search ran on a quicker network that we taught to copy the potential, which then refined the lowest. All structures are closed shells, so no path by way of radicals, or of the solid's own electrons and holes, was searched.", "structures_and_vibrations": "B3LYP-D4 in PySCF, in a C-PCM continuum of water with SMD's radii (but at least 2 Å for metals), then converged the lowest candidates, followed each saddle downhill to both its ends by relaxations in short steps, and gave the vibrations, by differences of its forces. Its basis is def2-SVP on H to F, and def2-TZVP on heavier atoms without the main groups' f functions, with diffuse functions on N, chalcogens and halogens. Every structure, vibration and energy here is from DFT or beyond. ", "energies": "Final energies are single points by PySCF, in the def2-TZVPD basis with density fitting, in SMD's continuum of water at 25 °C, with SMD18's radii for Br and I and at least 2 Å for each metal. Elements past Kr have def2's scalar-relativistic core potentials, and there is no other relativity, no spin–orbit coupling and no counterpoise correction. The second continuum is C-PCM, with 1.2 times the van der Waals radii (1.32 Å for H, and at least 2.4 Å for metals) and no surface tensions. The values in a vacuum are on the same structures. There most ions with two or more negative charges don't bind their last electrons, which only the basis holds in. CCSD(T) is a composite estimate of its basis limit in a vacuum, with ωB97M-V's solvation energy added: Hartree–Fock in quadruple zeta, MP2's correlation extrapolated from triple and quadruple zeta (both by PySCF), and Psi4's DLPNO-CCSD(T) less its local MP2 in triple zeta, with its normal cut-offs, but for a tight one on pairs and looser ones on triples. The bases are jun-cc-pV(n+d)Z for H, B to F and Al to Cl, cc-pwCVnZ for the d block, and aug-cc-pwCVnZ less its highest diffuse shell for the heavier p block, with core potentials from Cu on. The d block's outer cores and the heavier p block's d shells are correlated, and other cores are frozen. On 14 small reactions of ours, the local approximation was 0.014 eV (0.6% of their mean size) from canonical CCSD(T) on average, and at most 0.04 eV (3%), and bound every complex a little too weakly.", "charges_and_bond_orders": "Charges, Wiberg's bond orders (both in intrinsic atomic orbitals) and frontier levels are ωB97M-V's in SMD. Atoms are numbered by their lines in that point's own structure, and angles are in degrees.", "free_energies": "A free energy adds to each method's energy the zero-point and thermal terms of a rigid rotor and harmonic oscillator, with Grimme's free-rotor entropy for soft modes, at 1 mol/L. Each state is the lowest arrangement that was found for it, with no symmetry number or entropy of conformers, so values are for one bond. Changes of conformer and of hydrogen bonds, the moves of protons away from an intermediate's centre or within the reactants' and products' complexes, and a metal's uptake of water are all taken to be fast.", "barriers_and_rates": "The barrier is the largest rise in free energy along the path, from the separate reactants, their complex, or any intermediate that is reached before that rise's top. B3LYP-D4, with estimated thermal terms, judges which minima off the path are so reached. But where such a minimum seemed deep enough to raise the barrier, and its way in lay within about 30 kJ/mol of that top, ωB97M-V at 25 °C settles it for all methods. Every method's barrier is along the path that is lowest by ωB97M-V, which needn't be its own lowest. Rates are Eyring's, with no tunnelling or recrossing. The continuum is that of pure water at 25 °C at every temperature, which is a rough stand-in for a hot or concentrated bath, and its own entropy is counted in the energy. Bringing molecules together costs a gas's entropy here, so a barrier from the separate reactants probably grows too fast with temperature, by roughly 15 kJ/mol in 100 K, and these rates give no reliable activation energy."}, "known_errors": "These calculations missed their check against measurements, in every method. On 31 measured rates of molecules in water, ωB97M-V's barriers are 13 kJ/mol (17%) off on average, which is over a hundredfold in rate. It orders 49 of 53 clearly different pairs of molecules' rates rightly, but its differences are about as far off as the measured ones are large. Against 19 etch rates of Si, Ge and their compounds, each taken as one site's barrier, it's 27 kJ/mol (30%) off, and orders only 16 of 21 clear pairs rightly, so it doesn't predict selectivities. Its 22 activation energies are 30 kJ/mol (51%) too low on average. No molecule tested an oxidation, fluoride's attack on Si, or any bond of Si or Ge but Si–O, and nothing tested HfO₂, ZrO₂, a low-k film or any III–V compound but AlN. In our own tests, three new searches in place of the one, with an earlier and less thorough way of following them up, moved 102 barriers by 4 kJ/mol (6%) on average, 13 of them by over 10, and by at most 26. Converging and vibrating the structures again in a triple-zeta basis on every atom moved 21 smaller cases' barriers by 1.2 kJ/mol (1.4%) on average, and by at most 4. The forces leave out the grid's response. Adding it, on a finer grid, moved 34 structures' free energies by 0.3 kJ/mol on average (0.4% of a typical barrier), and by at most 3.", "separate_reactants": {"about": "The zero of every level is the cluster alone at 1 mol/L, and the etchant together with its waters at 1 mol/L, each in the continuum. The etchant's waters are arranged as in a further search, for forms with fewer hydrogen bonds, whose softer vibrations lower the free energy. ", "cluster": {"centre": "Si2", "centre's_charge": 1.83, "centre's_neighbours": [{"atoms": "Si2–C5", "group": "C(F)(F)(F), which leaves", "length_ang": 1.929, "bond_order": 0.67, "charge": 0.56}, {"atoms": "Si2–O1", "group": "OH", "length_ang": 1.621, "bond_order": 0.77, "charge": -0.91, "hydrogen_bonds_accepted": 0, "angle_from_the_leaving_atom": 109}, {"atoms": "Si2–O3", "group": "OH", "length_ang": 1.624, "bond_order": 0.77, "charge": -0.91, "hydrogen_bonds_accepted": 0, "angle_from_the_leaving_atom": 108}, {"atoms": "Si2–O4", "group": "OH", "length_ang": 1.619, "bond_order": 0.79, "charge": -0.9, "hydrogen_bonds_accepted": 0, "angle_from_the_leaving_atom": 102}], "highest_filled_eV": -11.665, "lowest_empty_eV": 0.668, "imaginary_modes_counted_as_real_per_cm": ["15i"]}, "etchant_with_its_waters": {"molecules": "HF₂⁻ + 3 H₂O", "highest_filled_eV": -11.33, "imaginary_modes_counted_as_real_per_cm": ["52i"]}}, "mechanism": "associative: the centre takes a new group, and the bond breaks afterwards", "lowest_path_found": [{"point": "the reactants' complex", "molecules": "SiCH₃O₃F₃ + HF₂⁻ + 3 H₂O", "free_energy_at_25_C_kJ_per_mol": {"ωB97M-V": 13.1, "PBE0-D3(BJ)": 6.0, "r²SCAN-D4": 0.3, "LC-ωPBE-D3(BJ)": 18.1, "ωB97M-V in C-PCM": 5.0}, "energy_without_thermal_terms_by_ωB97M-V_kJ_per_mol": -69.7, "centre": "Si2", "centre's_charge": 1.79, "centre's_neighbours": [{"atoms": "Si2–C5", "group": "C(F)(F)(F), which leaves", "length_ang": 1.932, "bond_order": 0.67, "charge": 0.56}, {"atoms": "Si2–O1", "group": "OH", "length_ang": 1.63, "bond_order": 0.76, "charge": -0.92, "hydrogen_bonds_accepted": 1, "angle_from_the_leaving_atom": 108}, {"atoms": "Si2–O3", "group": "OH", "length_ang": 1.615, "bond_order": 0.81, "charge": -0.93, "hydrogen_bonds_accepted": 0, "angle_from_the_leaving_atom": 103}, {"atoms": "Si2–O4", "group": "OH", "length_ang": 1.62, "bond_order": 0.79, "charge": -0.94, "hydrogen_bonds_accepted": 0, "angle_from_the_leaving_atom": 106}], "imaginary_modes_counted_as_real_per_cm": ["32i"]}, {"point": "saddle 1", "what": "Between the two ends of its descents, Si2–F10 forms and H17 moves from F10 to F9.", "unstable_mode_per_cm": "158i", "that_mode_mostly_changes": ["Si2–F10", "F10–H17"], "free_energy_at_25_C_kJ_per_mol": {"ωB97M-V": 20.5, "PBE0-D3(BJ)": 26.2, "r²SCAN-D4": 15.1, "LC-ωPBE-D3(BJ)": 31.7, "ωB97M-V in C-PCM": 16.6}, "energy_without_thermal_terms_by_ωB97M-V_kJ_per_mol": -54.0, "centre": "Si2", "centre's_charge": 1.76, "centre's_neighbours": [{"atoms": "Si2–C5", "group": "C(F)(F)(F), which leaves", "length_ang": 1.954, "bond_order": 0.64, "charge": 0.56}, {"atoms": "Si2–O1", "group": "OH", "length_ang": 1.63, "bond_order": 0.77, "charge": -0.93, "hydrogen_bonds_accepted": 0, "angle_from_the_leaving_atom": 96}, {"atoms": "Si2–O3", "group": "OH", "length_ang": 1.629, "bond_order": 0.77, "charge": -0.94, "hydrogen_bonds_accepted": 0, "angle_from_the_leaving_atom": 96}, {"atoms": "Si2–O4", "group": "OH", "length_ang": 1.651, "bond_order": 0.72, "charge": -0.92, "hydrogen_bonds_accepted": 0, "angle_from_the_leaving_atom": 95}, {"atoms": "Si2–F10", "group": "F", "length_ang": 2.221, "bond_order": 0.2, "charge": -0.59, "hydrogen_bonds_accepted": 1, "angle_from_the_leaving_atom": 175}], "other_changing_bonds": [{"atoms": "F9–H17", "length_ang": 1.099, "bond_order": 0.45}, {"atoms": "F10–H17", "length_ang": 1.188, "bond_order": 0.36}]}, {"point": "intermediate 1", "what": "an adduct", "molecules": "SiCH₃O₃F₄⁻ + HF + 3 H₂O", "free_energy_at_25_C_kJ_per_mol": {"ωB97M-V": -5.4, "PBE0-D3(BJ)": 0.8, "r²SCAN-D4": -11.5, "LC-ωPBE-D3(BJ)": 5.1, "ωB97M-V in C-PCM": -4.7}, "energy_without_thermal_terms_by_ωB97M-V_kJ_per_mol": -94.6, "centre": "Si2", "centre's_charge": 1.78, "centre's_neighbours": [{"atoms": "Si2–C5", "group": "C(F)(F)(F), which leaves", "length_ang": 1.995, "bond_order": 0.59, "charge": 0.54}, {"atoms": "Si2–O1", "group": "OH", "length_ang": 1.676, "bond_order": 0.7, "charge": -0.92, "hydrogen_bonds_accepted": 0, "angle_from_the_leaving_atom": 89}, {"atoms": "Si2–O3", "group": "OH", "length_ang": 1.664, "bond_order": 0.71, "charge": -0.94, "hydrogen_bonds_accepted": 0, "angle_from_the_leaving_atom": 89}, {"atoms": "Si2–O4", "group": "OH", "length_ang": 1.691, "bond_order": 0.65, "charge": -0.89, "hydrogen_bonds_accepted": 1, "angle_from_the_leaving_atom": 89}, {"atoms": "Si2–F10", "group": "F", "length_ang": 1.758, "bond_order": 0.45, "charge": -0.63, "hydrogen_bonds_accepted": 1, "angle_from_the_leaving_atom": 178}]}, {"point": "saddle 2", "what": "Between the two ends of its descents, Si2–C5 breaks and H16 moves from O4 to C5.", "unstable_mode_per_cm": "149i", "that_mode_mostly_changes": ["C5–H16", "Si2–C5"], "free_energy_at_25_C_kJ_per_mol": {"ωB97M-V": 61.5, "PBE0-D3(BJ)": 68.5, "r²SCAN-D4": 55.6, "LC-ωPBE-D3(BJ)": 80.6, "ωB97M-V in C-PCM": 56.1}, "energy_without_thermal_terms_by_ωB97M-V_kJ_per_mol": -9.0, "centre": "Si2", "centre's_charge": 1.94, "centre's_neighbours": [{"atoms": "Si2–C5", "group": "C(F)(F)(F), which leaves", "length_ang": 2.86, "bond_order": 0.15, "charge": 0.37}, {"atoms": "Si2–O1", "group": "OH", "length_ang": 1.63, "bond_order": 0.77, "charge": -0.91, "hydrogen_bonds_accepted": 0, "angle_from_the_leaving_atom": 79}, {"atoms": "Si2–O3", "group": "OH", "length_ang": 1.618, "bond_order": 0.78, "charge": -0.94, "hydrogen_bonds_accepted": 0, "angle_from_the_leaving_atom": 84}, {"atoms": "Si2–O4", "group": "OH", "length_ang": 1.646, "bond_order": 0.71, "charge": -0.89, "hydrogen_bonds_accepted": 1, "angle_from_the_leaving_atom": 76}, {"atoms": "Si2–F10", "group": "F", "length_ang": 1.64, "bond_order": 0.56, "charge": -0.59, "hydrogen_bonds_accepted": 1, "angle_from_the_leaving_atom": 171}], "other_changing_bonds": [{"atoms": "C5–H16", "length_ang": 2.21, "bond_order": 0.05}]}, {"point": "the products' complex", "molecules": "SiH₃O₃F + CHF₃ + F⁻ + 3 H₂O", "free_energy_at_25_C_kJ_per_mol": {"ωB97M-V": -102.1, "PBE0-D3(BJ)": -103.5, "r²SCAN-D4": -113.7, "LC-ωPBE-D3(BJ)": -94.3, "ωB97M-V in C-PCM": -106.0}, "energy_without_thermal_terms_by_ωB97M-V_kJ_per_mol": -188.0, "centre": "Si2", "centre's_charge": 1.98, "centre's_neighbours": [{"atoms": "Si2–C5", "group": "CH(F)(F)(F), which leaves", "length_ang": 4.2, "bond_order": 0, "charge": 0.82}, {"atoms": "Si2–O1", "group": "OH", "length_ang": 1.618, "bond_order": 0.79, "charge": -0.94, "hydrogen_bonds_accepted": 0}, {"atoms": "Si2–O3", "group": "OH", "length_ang": 1.619, "bond_order": 0.78, "charge": -0.94, "hydrogen_bonds_accepted": 1}, {"atoms": "Si2–O4", "group": "OH", "length_ang": 1.623, "bond_order": 0.78, "charge": -0.95, "hydrogen_bonds_accepted": 0}, {"atoms": "Si2–F10", "group": "F", "length_ang": 1.623, "bond_order": 0.6, "charge": -0.6, "hydrogen_bonds_accepted": 0}]}], "barrier": {"at_25_C_kJ_per_mol": {"ωB97M-V": 66.9, "PBE0-D3(BJ)": 68.5, "r²SCAN-D4": 67.1, "LC-ωPBE-D3(BJ)": 80.6, "ωB97M-V in C-PCM": 60.8}, "range_over_the_methods_kJ_per_mol": 19.8, "that_range_as_percent_of_ωB97M-V's_barrier": 30, "by_ωB97M-V_it_runs": "from intermediate 1 to saddle 2", "its_parts_by_ωB97M-V_kJ_per_mol": {"energy_in_a_vacuum": 80.6, "the_continuum": 5.0, "zero_point_energy": -11.9, "thermal_enthalpy": 1.2, "minus_T_times_entropy": -7.9}, "the_same_rise_by_the_structures'_B3LYP-D4_kJ_per_mol": 61.7}, "rates": [{"celsius": 25, "barrier_by_ωB97M-V_kJ_per_mol": 66.9, "log10_of_the_rate_per_second_with_1_mol_per_L_of_etchant": {"ωB97M-V": 1.1, "PBE0-D3(BJ)": 0.8, "r²SCAN-D4": 1.0, "LC-ωPBE-D3(BJ)": -1.3, "ωB97M-V in C-PCM": 2.1}, "log10_of_the_dilute_rate_constant_from_the_separate_reactants_by_ωB97M-V_L_per_mol_s": 2.0}, {"celsius": 80, "barrier_by_ωB97M-V_kJ_per_mol": 73.9, "log10_of_the_rate_per_second_with_1_mol_per_L_of_etchant": {"ωB97M-V": 1.9, "PBE0-D3(BJ)": 0.9, "r²SCAN-D4": 2.8, "LC-ωPBE-D3(BJ)": -0.9, "ωB97M-V in C-PCM": 2.7}}], "other_minima": [{"point": "intermediate 2", "what": "an adduct", "molecules": "SiCH₄O₃F₄ + F⁻ + 3 H₂O", "free_energy_at_25_C_kJ_per_mol": {"ωB97M-V": 4.5, "PBE0-D3(BJ)": 10.0, "r²SCAN-D4": -3.2, "LC-ωPBE-D3(BJ)": 13.8, "ωB97M-V in C-PCM": 2.9}, "energy_without_thermal_terms_by_ωB97M-V_kJ_per_mol": -81.9, "centre": "Si2", "centre's_charge": 1.79, "centre's_neighbours": [{"atoms": "Si2–C5", "group": "C(F)(F)(F), which leaves", "length_ang": 1.981, "bond_order": 0.62, "charge": 0.55}, {"atoms": "Si2–O1", "group": "OH", "length_ang": 1.647, "bond_order": 0.74, "charge": -0.94, "hydrogen_bonds_accepted": 0, "angle_from_the_leaving_atom": 91}, {"atoms": "Si2–O3", "group": "OH", "length_ang": 1.65, "bond_order": 0.74, "charge": -0.94, "hydrogen_bonds_accepted": 0, "angle_from_the_leaving_atom": 91}, {"atoms": "Si2–O4", "group": "OH₂", "length_ang": 1.883, "bond_order": 0.42, "charge": -0.73, "hydrogen_bonds_accepted": 0, "angle_from_the_leaving_atom": 173}, {"atoms": "Si2–F10", "group": "F", "length_ang": 1.652, "bond_order": 0.55, "charge": -0.61, "hydrogen_bonds_accepted": 0, "angle_from_the_leaving_atom": 89}], "imaginary_modes_counted_as_real_per_cm": ["65i"]}], "net_reaction": {"about": "That bond's reaction with the neutral reagent, between separate molecules in the continuum with no explicit water, each at 1 mol/L but for water, which is pure. Against eight measured equilibria, ωB97M-V's net reactions are 28 kJ/mol (109%) too favourable for the four in which HF replaces a borate's OH, and 6 (47%) off on average for the rest. Against the NBS tables (Wagman et al., J. Phys. Chem. Ref. Data 11, Suppl. 2, 1982), ωB97M-V in SMD hydrates a lone HF 14 kJ/mol (43%) too weakly, and a water 4 kJ/mol (16%) too strongly, which by itself makes the side with HF too high.", "smiles": "F + O[Si](O)(O)C(F)(F)F >> FC(F)F + O[Si](O)(O)F", "free_energy_at_25_C_kJ_per_mol": {"ωB97M-V": -169.1, "PBE0-D3(BJ)": -167.1, "r²SCAN-D4": -172.7, "LC-ωPBE-D3(BJ)": -167.4, "CCSD(T)": -173.7, "ωB97M-V in C-PCM": -168.3}, "energy_without_thermal_terms_by_ωB97M-V_kJ_per_mol": -169.1}, "other_saddles_or_held_points": {"about": "These are the structures' own B3LYP-D4 energies, with no thermal terms, above the reactants' complex. None is on the paths above.", "list": [{"between": ["the reactants' complex", "intermediate 2"], "is_a_saddle": true, "energy_kJ_per_mol": 63.3, "changing_bonds_ang": ["O–H 1.43", "Si–F 2.46", "F–H 1.01"]}, {"between": ["the products' complex", "an intermediate with the bond broken and a new group on the centre"], "is_a_saddle": true, "energy_kJ_per_mol": 76.1, "changing_bonds_ang": ["C–H 2.43"]}, {"between": ["the products' complex", "intermediate 2"], "is_a_saddle": true, "energy_kJ_per_mol": 100.2, "changing_bonds_ang": ["O–H 1.44", "Si–C 2.85", "C–H 2.14", "F–H 1.00"]}, {"between": ["intermediate 1", "an intermediate with the bond broken and a new group on the centre"], "is_a_saddle": true, "energy_kJ_per_mol": 104.4, "changing_bonds_ang": ["Si–C 2.96"]}]}, "starts_in_the_search": 7466, "series": ["Si(OH)₃ bound to an organic group, in which what changes is the group that leaves", "Si(OH)₃–CF₃ with each etchant"], "structures_ang": {"the separate cluster": ["O 1.737 0.547 -0.503", "Si 0.189 0.485 -0.024", "O -0.746 1.126 -1.187", "O 0.021 1.094 1.466", "C -0.323 -1.358 0.226", "F -0.157 -2.086 -0.911", "F 0.399 -1.987 1.188", "F -1.629 -1.496 0.579", "H 1.983 0.428 -1.434", "H -1.704 1.227 -1.068", "H 0.230 2.020 1.668"], "the reactants' complex": ["O -0.595 0.688 0.892", "Si -1.069 0.487 -0.655", "O -2.110 -0.738 -0.797", "O 0.175 0.445 -1.693", "C -2.132 2.017 -1.168", "F -3.238 2.182 -0.391", "F -2.583 1.952 -2.451", "F -1.433 3.182 -1.075", "F 2.882 -1.552 0.337", "F 2.578 0.478 -0.743", "O -1.285 -3.084 0.121", "O 1.653 2.059 1.192", "O 0.524 -1.843 1.747", "H 0.218 1.249 1.079", "H -1.838 -1.657 -0.498", "H 1.119 0.465 -1.364", "H 2.761 -0.640 -0.158", "H -0.571 -2.751 0.725", "H -0.825 -3.606 -0.555", "H 2.149 1.534 0.517", "H 2.098 1.881 2.034", "H 0.134 -0.955 1.620", "H 1.387 -1.791 1.283"], "saddle 1": ["O -0.160 1.848 0.605", "Si -0.706 1.232 -0.802", "O -1.448 -0.219 -0.803", "O -0.083 1.817 -2.215", "C -2.337 2.304 -0.880", "F -2.110 3.654 -0.893", "F -3.180 2.096 0.178", "F -3.097 2.060 -1.993", "F 2.458 -1.041 0.649", "F 1.185 0.070 -0.893", "O -0.437 -2.707 -0.999", "O 1.958 1.160 2.163", "O 0.970 -3.209 1.308", "H 0.640 1.534 1.094", "H -0.972 -1.087 -0.870", "H 0.780 1.452 -2.462", "H 1.841 -0.520 -0.097", "H -1.197 -3.305 -1.076", "H 0.010 -2.962 -0.154", "H 2.251 0.298 1.801", "H 1.632 0.963 3.055", "H 0.449 -3.010 2.101", "H 1.554 -2.428 1.186"], "intermediate 1": ["O 1.486 -0.662 -2.592", "Si 0.628 -0.623 -1.153", "O 1.337 -1.067 0.286", "O -1.015 -0.225 -1.144", "C 0.117 -2.526 -1.463", "F 1.184 -3.394 -1.494", "F -0.721 -3.050 -0.507", "F -0.541 -2.754 -2.649", "F 1.708 0.703 2.373", "F 1.058 1.067 -0.929", "O -0.558 1.449 2.379", "O -0.448 3.027 0.183", "O -2.103 -0.562 1.409", "H 1.924 0.169 -2.826", "H 1.586 -0.361 0.914", "H -1.211 0.724 -1.161", "H 0.160 2.414 -0.285", "H -1.136 0.694 2.082", "H 0.707 1.027 2.397", "H 0.055 3.848 0.299", "H -0.588 2.103 1.630", "H -1.767 -0.568 0.483", "H -1.865 -1.431 1.767"], "saddle 2": ["O 1.118 -0.393 -2.742", "Si 0.514 -0.100 -1.257", "O 1.607 -0.300 -0.080", "O -1.045 -0.513 -0.926", "C 0.523 -2.960 -1.310", "F 1.392 -3.191 -2.427", "F 1.255 -3.549 -0.276", "F -0.467 -3.932 -1.542", "F 0.811 -0.409 2.401", "F 0.312 1.523 -1.376", "O -0.624 1.450 2.466", "O 0.522 3.258 0.856", "O -2.664 0.651 0.971", "H 1.332 -1.322 -2.935", "H 1.312 -0.383 0.865", "H -1.075 -1.491 -0.895", "H 0.550 2.759 0.018", "H -1.442 1.191 1.942", "H 0.115 0.487 2.453", "H 1.451 3.435 1.073", "H -0.182 2.162 1.920", "H -3.166 1.378 0.571", "H -2.151 0.250 0.230"], "the products' complex": ["O 0.330 1.702 -2.119", "Si -0.054 1.872 -0.556", "O 0.945 1.047 0.414", "O -1.625 1.561 -0.294", "C -0.806 -2.080 0.652", "F -0.892 -1.643 -0.619", "F -0.015 -3.172 0.653", "F -2.040 -2.473 1.029", "F 0.170 0.219 2.578", "F 0.170 3.456 -0.284", "O -2.290 0.821 2.183", "O 2.427 -1.034 -0.593", "O 1.197 -0.664 -3.001", "H 0.593 0.807 -2.474", "H 0.631 0.712 1.351", "H -0.414 -1.303 1.325", "H 1.958 -0.266 -0.186", "H 1.687 -0.922 -2.179", "H -1.354 0.587 2.457", "H 3.363 -0.784 -0.604", "H -2.549 1.567 2.744", "H 0.499 -1.330 -3.102", "H -1.931 1.319 0.627"], "intermediate 2": ["O 0.114 -1.929 0.813", "Si 0.095 -1.072 -0.593", "O -1.208 -0.188 -1.085", "O 0.906 0.401 0.255", "C -0.558 -2.657 -1.586", "F -1.766 -3.135 -1.144", "F -0.744 -2.437 -2.929", "F 0.284 -3.742 -1.530", "F -0.269 1.504 2.122", "F 1.428 -1.045 -1.569", "O -1.889 2.152 0.168", "O 1.660 2.324 -1.425", "O 0.311 -0.763 3.286", "H 0.290 -1.497 1.685", "H -1.393 0.697 -0.683", "H 0.424 0.865 1.042", "H 1.199 1.123 -0.373", "H -1.322 2.010 0.972", "H -1.544 2.957 -0.246", "H 1.730 1.972 -2.327", "H 0.964 2.999 -1.481", "H 1.204 -0.691 3.656", "H 0.084 0.152 2.974"]}, "run_times": ["search by a learned potential (OrbMol-v2) plus a model of solvation, 3 runs (11 to 23 atoms): 41 to 1,079 s each on 16 vCPUs (AMD EPYC, Intel Xeon).", "convergence of saddles, with the descents to their ends, by B3LYP-D4 in C-PCM water, in PySCF, 6 runs (23 atoms): 326 to 768 s each on 8 vCPUs (AMD EPYC, Intel Xeon).", "relaxation of the lowest candidates by B3LYP-D4 in C-PCM water, in PySCF, 4 runs (23 atoms): 306 to 551 s each on 8 vCPUs (AMD EPYC, Intel Xeon).", "vibrations by B3LYP-D4 in C-PCM water, in PySCF, 6 runs (23 atoms): 541 to 685 s each on 16 vCPUs (AMD EPYC, Intel Xeon).", "def2-TZVPD single points in PySCF, in four functionals in SMD water, and in ωB97M-V also in C-PCM and a vacuum, 13 runs (2 to 23 atoms): 11 to 1,119 s each on 4 vCPUs (AMD EPYC, Intel Xeon).", "relaxation of the lowest candidates by B3LYP-D4 in C-PCM water, in PySCF, 5 runs (2 to 12 atoms): 12 to 107 s each on 4 vCPUs (AMD EPYC).", "vibrations by B3LYP-D4 in C-PCM water, in PySCF, 5 runs (2 to 12 atoms): 7 to 277 s each on 4 vCPUs (AMD EPYC, Intel Xeon).", "search by a learned potential (OrbMol-v2) plus a model of solvation, 3 runs (2 to 8 atoms): 11 to 142 s each on 4 vCPUs (AMD EPYC)."]}